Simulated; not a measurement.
{"formula": "GaN", "space_group": "P6_3mc", "property": "a dopant's or impurity's charge states, levels and formation energy", "of": {"defect": "W on Ga's site"}, "series": ["Guests on Ga's site in GaN (P6_3mc)", "W on Ga's site in different crystals"], "results": {"r²SCAN": {"method": {"name": "r²SCAN supercell at one k-point, searched from several starting structures in PBEsol, corrected for its size, and set against HSE06's band edges, with the energies of the states that are stable or nearly so from a larger supercell of 140 atoms", "program": "VASP 6.6.1 for the supercells and the alignment of the band edges, and our DFT code for the host's permittivities, gap in HSE06 and competing phases, with our own scripts for the search, the relaxations and the size correction", "known_error": "As it's run here, against 33 measured levels of 4d and 5d metals on a site (21 in Si or Ge), this method was 0.18 eV off on average, or 14% of the gap (35% at worst), and mostly too high, where guessing mid-gap is 26% off. Any that it didn't find in the gap (5) count as at its edge. That passed our mark. The tests of the method as it's run here weren't blind: the calculation, and our rules for which values count, were refined after results on those cases had been seen, though nothing was fitted to them. Formation energies were checked only for 8 interstitial 3d metals in Si, and were 0.43 eV (16%) from measured ones on average, and mostly too low.", "formation_energies": "They are VASP's, all lowered by 0.20 eV, which is our DFT code's difference from it on single points at a charge of +2, each with its own elements. That is because VASP's PAW files here are lighter."}, "values": {"host_band_gap_in_HSE06_eV": 3.21, "stable_charges": [3, 2, 1, 0], "further_charges_may_be_stable": true, "transition_levels": [{"charges": "+3/+2", "above_valence_band_eV": 1.51, "below_conduction_band_eV": 1.7}, {"charges": "+2/+1", "above_valence_band_eV": 1.93, "below_conduction_band_eV": 1.28}, {"charges": "+1/0", "above_valence_band_eV": null, "below_conduction_band_eV": null}], "formation_energy_with_fermi_level_at_valence_band_top_eV": {"+3": -2.85, "+2": -1.34, "+1": 0.59, "0": null}, "formation_energy_with_fermi_level_in_mid_gap_eV": 1.87, "growth_for_these_energies": {"favours_the_defect": "most", "chemical_potentials_from_elements_at_0_K_eV": {"W": 0.0, "Ga": -0.27}, "in_equilibrium_with": ["N₂ gas at 1000 K and 1 bar", "elemental W"]}, "unpaired_electrons": {"+3": 0, "+2": 1, "+1": 2}}, "bader_charges": {"method": "Bader's partition of r²SCAN's density in our DFT code, on VASP's structures and spins, in units of e. They are usually much smaller than formal charges.", "by_the_cell's_charge": {"+3": {"guest": 2.53, "atom_that_it_replaces": 1.67, "nearest_neighbours": [{"element": "N", "count": 4, "mean_charge": -1.53, "in_the_perfect_crystal": -1.67}]}, "+2": {"guest": 2.27, "atom_that_it_replaces": 1.67, "nearest_neighbours": [{"element": "N", "count": 4, "mean_charge": -1.57, "in_the_perfect_crystal": -1.67}]}, "+1": {"guest": 1.96, "atom_that_it_replaces": 1.67, "nearest_neighbours": [{"element": "N", "count": 4, "mean_charge": -1.61, "in_the_perfect_crystal": -1.67}]}}}, "second_code": {"method": "Our DFT code repeated the stable states in r²SCAN as single points on VASP's structures and spins, with its own PAW files and its own energies of the elements. It then searched each for a lower electronic state, with the spin free and the atoms held. The structures, the band edges, any change in a larger supercell and any hydrogen-like estimate are taken from the first calculation, so those aren't checked.", "levels_above_valence_band": {"(+3/+2)": {"VASP_eV": 1.51, "dft_eV": 1.58, "difference_as_percent_of_the_gap": 2.3}, "(+2/+1)": {"VASP_eV": 1.93, "dft_eV": 1.99, "difference_as_percent_of_the_gap": 2.0}}, "formation_energy_from_the_elements_in_mid_gap": {"VASP_eV": 2.34, "dft_eV": 2.14, "difference_as_percent": -8.6}, "search_by_charge": {"+3": "It found no state more than 0.05 eV lower.", "+2": "It found no state more than 0.05 eV lower.", "+1": "It found no state more than 0.05 eV lower."}}, "g0w0": {"method": "Our DFT code ran G₀W₀ from r²SCAN, without spin–orbit coupling, on the host's own cell, with a k-mesh of 5×5×3, and on the defect's closed shells, with the supercell's 72 sites and one k-point. A closed shell's quasiparticle gives the level with the atoms held, and our own code corrects that for the cell's size, taking its charge as a point. VASP's energy of the relaxation that follows is added where an electron leaves, and subtracted where one arrives. A level that takes several electrons at once is the mean of its steps. These levels weren't converged in the cell's size or checked against measurements, and a d or f level can depend strongly on the functional from which G₀W₀ starts.", "host's_gap_eV": 3.54, "levels": {"(+3/+2)": {"r²SCAN's_level_as_percent_of_HSE06's_gap": 47, "G₀W₀'s_level_above_its_valence_band_eV": 1.57, "as_percent_of_its_gap": 44, "steps": [{"from_charge": 3, "to_charge": 2, "G₀W₀'s_level_with_the_atoms_held_eV": 1.94, "r²SCAN's_relaxation_energy_eV": 0.5, "change_in_a_larger_supercell_eV": 0.13}]}}}}, "HSE06": {"method": {"name": "HSE06 supercell at one k-point, with the atoms relaxed from where r²SCAN left them after a search in PBEsol, and corrected for its size, with r²SCAN's changes of energy in a larger supercell of 140 atoms", "program": "Our DFT code, after the semilocal runs in VASP 6.6.1, with our own scripts for the search, the relaxations and the size correction", "known_error": "As it's run here, against 33 measured levels of 4d and 5d metals on a site (21 in Si or Ge), this method was 0.12 eV off on average, or 10% of the gap (32% at worst), and mostly too high, where guessing mid-gap is 26% off. Any that it didn't find in the gap (6) count as at its edge. That passed our mark. The tests of the method as it's run here weren't blind: the calculation, and our rules for which values count, were refined after results on those cases had been seen, though nothing was fitted to them."}, "values": {"host_band_gap_eV": 3.21, "stable_charges": [3, 2, 1, 0], "further_charges_may_be_stable": true, "transition_levels": [{"charges": "+3/+2", "above_valence_band_eV": 1.47, "below_conduction_band_eV": 1.75}, {"charges": "+2/+1", "above_valence_band_eV": 1.93, "below_conduction_band_eV": 1.29}, {"charges": "+1/0", "above_valence_band_eV": null, "below_conduction_band_eV": null}], "capture_of_a_carrier": {"charge_before": 3, "captures": "electron", "zero_phonon_line_eV": 1.75, "relaxation_energy_eV": 0.58, "mean_phonon_energy_meV": 91, "huang_rhys_factor": 6.3, "classical_barrier_to_nonradiative_capture_eV": 0.59, "emission_peak_if_radiative_eV": 1.17, "emission_width_at_300_K_eV": 0.56}}}, "DD-RSH-CAM": {"method": {"name": "DD-RSH-CAM supercell at one k-point, with the atoms relaxed from where r²SCAN left them after a search in PBEsol, and corrected for its size, with r²SCAN's changes of energy in a larger supercell of 140 atoms", "program": "Our DFT code, after the semilocal runs in VASP 6.6.1, with our own scripts for the search, the relaxations and the size correction", "known_error": "As it's run here, against 31 measured levels of 4d and 5d metals on a site (21 in Si or Ge), this method was 0.17 eV off on average, or 13% of the gap (32% at worst), and mostly too high, where guessing mid-gap is 25% off. Any that it didn't find in the gap (6) count as at its edge. That passed our mark. It gave no value for 2 more. The tests of the method as it's run here weren't blind: the calculation, and our rules for which values count, were refined after results on those cases had been seen, though nothing was fitted to them."}, "values": {"host_band_gap_eV": 3.63, "stable_charges": [3, 2, 1, 0], "further_charges_may_be_stable": true, "transition_levels": [{"charges": "+3/+2", "above_valence_band_eV": 1.8, "below_conduction_band_eV": 1.84}, {"charges": "+2/+1", "above_valence_band_eV": 2.21, "below_conduction_band_eV": 1.42}, {"charges": "+1/0", "above_valence_band_eV": null, "below_conduction_band_eV": null}], "capture_of_a_carrier": {"charge_before": 3, "captures": "electron", "zero_phonon_line_eV": 1.84, "relaxation_energy_eV": 0.6, "mean_phonon_energy_meV": 93, "huang_rhys_factor": 6.5, "classical_barrier_to_nonradiative_capture_eV": 0.63, "emission_peak_if_radiative_eV": 1.23, "emission_width_at_300_K_eV": 0.57}}}}, "formation_energy_from_the_elements_in_mid_gap": {"about": "The guest comes from its element at 0 K, and any atom that it replaces returns to its own, so no compound limits their chemical potentials. The Fermi level is in the middle of HSE06's gap, and each method has its own lowest charge there. The elements have r²SCAN's structures and magnetic orders in each method, but for weak moments and moves worth under 0.05 eV, and any change that r²SCAN found in a larger supercell is added in each. Unless it's noted otherwise, the r²SCAN and rev-vdW-DF2 values are VASP's, shifted by our DFT code's difference from it on single points in r²SCAN. The HSE06 value comes from the same code and supercells as its levels, with no dispersion forces. The rev-vdW-DF2 value comes from single points in VASP on r²SCAN's structures and spins, at each charge within 0.5 eV of the lowest in r²SCAN. HSE06's and rev-vdW-DF2's formation energies haven't been checked against measurements. HSE06's value rests on elemental W, and a hybrid is poorly suited to a metal with partly filled d bands. The shift of VASP's values is 0.20 eV downwards.", "r²SCAN": {"program": "VASP, shifted towards our DFT code", "charge": 2, "energy_eV": 2.14}, "HSE06": {"program": "our DFT code", "charge": 2, "energy_eV": 2.29, "by_charge_with_fermi_level_at_valence_band_top_eV": {"+3": -2.39, "+2": -0.92, "+1": 1.0}}, "rev-vdW-DF2": {"program": "VASP, shifted towards our DFT code", "charge": 2, "energy_eV": 2.26}, "agreement": {"on_the_sign": "they agree", "spread_eV": 0.15, "spread_as_percent_of_the_mean_size": 7}}, "explaining_quantities": {"about": "These are for the first supercell, and the charges that came out stable, except those whose energy is only an estimate. Each functional relaxes from the last one's structure, and stops once it's predicted to gain under 8 meV more (16 in r²SCAN, after its first step), so distances may be a few hundredths of an Å off its own minimum, or still the last one's. One k-point can split bonds that should be equal, by as much as 6% for a soft centre in a narrow gap, and so a splitting of that size doesn't show a real distortion. A guest's move off its site may be false too. Orbitals are Kohn–Sham ones at the supercell's one k-point, which misses the band edges, and count from that functional's own valence-band top with no correction for the cell's charge, so they aren't transition levels. The nearest atoms needn't all be bonded.", "host_band_edges_on_r²SCAN's_structure_with_the_mean_potentials_aligned": {"r²SCAN": {"valence_band_top_eV": 0.0, "conduction_band_bottom_eV": 2.33}, "HSE06": {"valence_band_top_eV": -0.56, "conduction_band_bottom_eV": 2.65}}, "host_static_permittivity_in_r²SCAN_principal_values": [9.6, 9.6, 10.6], "r²SCAN": {"moments_and_shares": "within VASP's atomic spheres", "nearest_atoms_of_the_replaced_atom_Å": {"N": [1.95, 1.95, 1.95, 1.95]}, "by_charge": {"+3": {"nearest_atoms_Å": {"N": [1.88, 1.89, 1.89, 1.89]}, "guest_off_its_site_Å": 0.04, "largest_move_of_a_host_atom_Å": 0.11, "the_cell's_moment_μB": 0, "highest_filled_orbital": {"eV": -0.29, "percent_on_the_guest": 0}, "lowest_empty_orbital": {"eV": 1.83, "percent_on_the_guest": 66}}, "+2": {"nearest_atoms_Å": {"N": [1.93, 1.94, 1.94, 1.96]}, "guest_off_its_site_Å": 0.07, "largest_move_of_a_host_atom_Å": 0.08, "the_cell's_moment_μB": 1, "moment_on_the_guest_μB": 0.78, "highest_filled_orbital": {"eV": 1.44, "percent_on_the_guest": 67}, "lowest_empty_orbital": {"eV": 1.99, "percent_on_the_guest": 68}}, "+1": {"nearest_atoms_Å": {"N": [1.99, 1.99, 1.99, 2.04]}, "guest_off_its_site_Å": 0.1, "largest_move_of_a_host_atom_Å": 0.08, "the_cell's_moment_μB": 2, "moment_on_the_guest_μB": 1.58, "highest_filled_orbital": {"eV": 1.75, "percent_on_the_guest": 69}, "lowest_empty_orbital": {"eV": 3.22, "percent_on_the_guest": 9}}}}, "HSE06": {"moments_and_shares": "Hirshfeld's and Voronoi's, in our DFT code", "nearest_atoms_of_the_replaced_atom_Å": {"N": [1.95, 1.95, 1.95, 1.95]}, "by_charge": {"+3": {"nearest_atoms_Å": {"N": [1.86, 1.87, 1.87, 1.88]}, "guest_off_its_site_Å": 0.03, "largest_move_of_a_host_atom_Å": 0.12, "the_cell's_moment_μB": 0, "highest_filled_orbital": {"eV": -0.34, "percent_on_the_guest": 0}, "lowest_empty_orbital": {"eV": 2.86, "percent_on_the_guest": 48}}, "+2": {"nearest_atoms_Å": {"N": [1.91, 1.92, 1.93, 1.94]}, "guest_off_its_site_Å": 0.07, "largest_move_of_a_host_atom_Å": 0.08, "the_cell's_moment_μB": 1, "moment_on_the_guest_μB": 0.69, "highest_filled_orbital": {"eV": 1.52, "percent_on_the_guest": 50}, "lowest_empty_orbital": {"eV": 3.11, "percent_on_the_guest": 52}}, "+1": {"nearest_atoms_Å": {"N": [1.97, 1.98, 1.98, 2.03]}, "guest_off_its_site_Å": 0.1, "largest_move_of_a_host_atom_Å": 0.07, "the_cell's_moment_μB": 2, "moment_on_the_guest_μB": 1.44, "highest_filled_orbital": {"eV": 1.82, "percent_on_the_guest": 54}, "lowest_empty_orbital": {"eV": 4.12, "percent_on_the_guest": 5}}}}, "DD-RSH-CAM": {"moments_and_shares": "Hirshfeld's and Voronoi's, in our DFT code", "nearest_atoms_of_the_replaced_atom_Å": {"N": [1.95, 1.95, 1.95, 1.95]}, "by_charge": {"+3": {"nearest_atoms_Å": {"N": [1.86, 1.87, 1.87, 1.87]}, "guest_off_its_site_Å": 0.03, "largest_move_of_a_host_atom_Å": 0.13, "the_cell's_moment_μB": 0, "highest_filled_orbital": {"eV": -0.35, "percent_on_the_guest": 0}, "lowest_empty_orbital": {"eV": 3.53, "percent_on_the_guest": 47}}, "+2": {"nearest_atoms_Å": {"N": [1.91, 1.92, 1.92, 1.94]}, "guest_off_its_site_Å": 0.06, "largest_move_of_a_host_atom_Å": 0.08, "the_cell's_moment_μB": 1, "moment_on_the_guest_μB": 0.71, "highest_filled_orbital": {"eV": 1.5, "percent_on_the_guest": 50}, "lowest_empty_orbital": {"eV": 3.75, "percent_on_the_guest": 51}}, "+1": {"nearest_atoms_Å": {"N": [1.97, 1.97, 1.98, 2.03]}, "guest_off_its_site_Å": 0.09, "largest_move_of_a_host_atom_Å": 0.06, "the_cell's_moment_μB": 2, "moment_on_the_guest_μB": 1.46, "highest_filled_orbital": {"eV": 1.75, "percent_on_the_guest": 53}, "lowest_empty_orbital": {"eV": 4.65, "percent_on_the_guest": 4}}}}}, "structure": {"host": {"relaxed_in": "r²SCAN", "relaxed_by": "our DFT code", "cell": {"a": 3.184, "c": 5.184}, "sites": [["Ga", "2b", "1/3", "2/3", 0], ["N", "2b", "1/3", "2/3", 0.3768]], "starting_structure": "a calculated one from the Materials Project"}, "defect_in_r²SCAN": {"supercell_vectors_Å": [[9.552, 0.0, 0.0], [4.776, 8.272, 0.0], [0.0, 0.0, 10.369]], "the_16_nearest_atoms_from_the_guest_by_charge_Å": {"+3": [["N", 0.0, 0.0, 1.88], ["N", 0.02, 1.79, -0.59], ["N", 1.56, -0.88, -0.59], ["N", -1.56, -0.9, -0.59], ["N", 0.0, 0.0, -3.19], ["Ga", 1.61, -0.93, -2.66], ["Ga", -1.61, -0.93, -2.66], ["Ga", 0.0, 1.86, -2.67], ["Ga", -3.25, 0.04, 0.06], ["Ga", -1.59, -2.84, 0.06], ["Ga", 1.6, -2.84, 0.06], ["Ga", -1.66, 2.81, 0.06], ["Ga", 3.26, 0.05, 0.06], ["Ga", 1.67, 2.8, 0.06], ["Ga", 0.0, 1.93, 2.66], ["Ga", 1.67, -0.96, 2.66]], "+2": [["N", -1.61, -0.92, -0.55], ["N", 1.63, -0.87, -0.59], ["N", 0.05, 1.85, -0.6], ["N", 0.0, 0.0, 1.96], ["N", 0.01, 0.01, -3.14], ["Ga", -1.6, -0.92, -2.6], ["Ga", 1.63, -0.92, -2.61], ["Ga", 0.02, 1.87, -2.61], ["Ga", -1.58, -2.81, 0.08], ["Ga", -3.23, 0.05, 0.09], ["Ga", 1.62, -2.8, 0.08], ["Ga", -1.61, 2.81, 0.08], ["Ga", 1.67, 2.8, 0.08], ["Ga", 3.26, 0.05, 0.09], ["Ga", 0.01, 1.89, 2.68], ["Ga", 1.64, -0.94, 2.68]], "+1": [["N", -1.65, -0.95, -0.56], ["N", 1.66, -0.95, -0.56], ["N", 0.01, 1.91, -0.56], ["N", 0.0, 0.0, 2.04], ["N", 0.0, 0.0, -3.09], ["Ga", 0.0, 1.88, -2.54], ["Ga", 1.63, -0.94, -2.54], ["Ga", -1.62, -0.94, -2.55], ["Ga", -3.22, 0.02, 0.11], ["Ga", -1.6, -2.8, 0.11], ["Ga", -1.62, 2.8, 0.11], ["Ga", 1.61, -2.8, 0.11], ["Ga", 3.23, 0.02, 0.11], ["Ga", 1.63, 2.79, 0.11], ["Ga", 0.0, 1.86, 2.7], ["Ga", 1.61, -0.93, 2.7]]}}}, "notes": {"on all the methods": ["Charges from +3 to −1 were calculated, in a supercell of 72 atoms whose images lie 9.6 Å apart. There, at one mean-value k-point, away from Γ, VASP relaxed 34 defect structures with PBEsol, and then, with r²SCAN, the best at each charge that the defect held. A relaxation stops, often at its first step in the second functional, once it is predicted to gain under 4 meV more in the first or 8 meV in the second (16 after its first step), and that gain is counted. One that runs out of steps may have up to 50 meV left. The size correction (after Kumagai and Oba) uses a static permittivity of 9.6 to 10.6 by axis. Of the structures in PBEsol, 12 began from random distortions, at charges of +3, +2 and +1. Where PBEsol left other forms near the best there, the lowest few were relaxed in r²SCAN too. That stage found no clearly lower state that is counted.", "Only the nearest neighbours are listed, so longer bonds may be left out.", "Every value leaves out spin–orbit coupling, which in r²SCAN hardly changes the host's gap. It is strong in the 5d shell of W, so any level or spin that involves that shell is less sure.", "The host was relaxed with its symmetry kept. On a coarser k-mesh that both codes took, VASP's gap with the supercell's PAW files differs from our DFT code's in HSE06 by −0.009 eV (−0.3%), and in DD-RSH-CAM by −0.003 eV (−0.1%).", "DD-RSH-CAM's share of exact exchange comes from the electronic permittivity in r²SCAN, and wasn't made self-consistent. Fitted to the screening in the random-phase approximation on r²SCAN's bands, its inverse range is 1.44 Å⁻¹.", "The search can still miss a lower structure. In 91 settled defects of a random sample, twelve further random starting structures at each charge that they held lowered the least energy at some Fermi level by over 0.1 eV in 11, in r²SCAN's first supercell. The median of those falls was 0.4 eV (17% of the gap), and the largest 1.9 eV. Counting unstable charges too, 27 of 424 states fell by over 0.1 eV. This record's values include no such further random structures.", "To scale any error here, 0.1 eV is 3.1% of this crystal's gap in HSE06. The tests and other runs of ours that the methods' notes cite mostly used earlier builds of the programs."], "on r²SCAN": ["Aligned by the mean electrostatic potential, HSE06's valence-band top lies 0.56 eV below r²SCAN's, and its conduction-band bottom 0.32 eV above r²SCAN's, whose gap is 2.33 eV with the supercell's settings. Unless it is said below, a deep level stays put while those edges move, so its depth changes by that edge's shift.", "With r²SCAN, VASP also relaxed the states that are stable or nearly so in a larger supercell, of 140 atoms whose images lie 12.2 Å apart, and corrected them likewise. That changed their energies by −0.05 eV at +3, +0.08 eV at +2 and +0.08 eV at +1. The results include those changes, while the structures and the relaxation that follows a capture are the first cell's. Any other charge takes the change of the nearest one that was repeated. Counting from the valence-band top, the first cell alone gave (+3/+2) at 1.38 eV; (+2/+1) at 1.94 eV; (+1/0) not settled. A still larger cell might move (+3/+2) by up to as much again, either way.", "The level (+1/0) isn't given: a further electron may well be held like the one before it, but this method can't show how deeply. It isn't known whether the defect can turn negative.", "At a charge of +3, it has 4 N at 1.89 Å, where Ga had 4 N at 1.95 Å. At a charge of +2, with one unpaired electron and 83% of the atoms' spin on one W, it has 4 N at 1.93 to 1.96 Å, where Ga had 4 N at 1.95 Å. At a charge of +1, with two unpaired electrons and 85% of the atoms' spin on one W, it has 4 N at 1.99 to 2.04 Å, where Ga had 4 N at 1.95 Å.", "At a charge of +3 the defect can capture an electron from the conduction-band bottom, which frees 1.70 eV. The atoms then move, by 1.1 amu^½ Å in mass-weighted distance, and give 0.50 eV to phonons, so the emission peaks at 1.20 eV. Of that relaxation, 0.15 eV is the correction for the cell's size, mostly for the ions' polarisation beyond it. The motion and its forces are only those within the cell. By the forces that set off that motion, the phonons' mean energy is 85 meV, and so the Huang–Rhys factor is 5.9. That makes the band 0.48 eV wide at half its height in the cold, and 0.50 eV at 300 K. The two states' parabolas cross 0.73 eV up, which is the classical barrier to capture without light. Any error in HSE06's gap passes into these energies. Stiff modes rule the phonons' mean energy, so the Huang–Rhys factor is a lower bound. This isn't the light of a transition within W's own d or f shells, which wasn't calculated. In our tests of an earlier version of this method in GaN, emission peaks were 0.15 to 0.9 eV too low, or 4 to 26% of its gap.", "Where W has a partly filled d or f shell, its levels are less sure, since r²SCAN misplaces such a shell.", "These numbers aren't settled, and are only for information. With the Fermi level at the valence-band top, the formation energy came out at 3.78 eV or less at a charge of 0. A bound isn't a run's energy, but that of the next charge with a weakly bound carrier added.", "No formation energy is given at a charge of −1, where the spin that lay lowest in PBEsol had some of its charge in a band, so that the one that was kept may be an excited state.", "N₂ is taken as no richer than at 1000 K and 1 bar, and all else is at 0 K. With the Fermi level less than 0.95 eV above the valence-band top its energy is below zero, so it would form until it had pushed the Fermi level back.", "The size correction reaches 1.9 eV in the first supercell, so the energy at a charge of +3 is less sure. HSE06 often makes so wide a gap too narrow, by a few tenths of an eV or, in the widest, by over 2 eV, so levels may lie further from one edge or both than is given, and one just inside the true gap may be missed. The edges' error also passes into the formation energies of charged states, and of those with a shallow or localised carrier.", "The chemical potentials rest on energies at 0 K in r²SCAN, by our DFT code, of the elements, the host and any competing phases, each relaxed within its symmetry and searched for lower magnetic states in small cells. Those phases were picked from lists of known and predicted crystals by earlier calculations and learned potentials' estimates, so one may have been missed. Unmeasured cells that seem to be only the host with a little of the guest weren't counted."], "on HSE06": ["Our DFT code then relaxed the perfect cell and six of the defect's structures in HSE06, on the same lattice. The perfect cell's atoms hardly moved. The valence-band top and the gap of 3.21 eV are HSE06's by our DFT code for the crystal's own cell, whose atoms were relaxed likewise, but on a k-mesh and with its symmetry kept. That hardly changed the gap.", "At each structure's end our DFT code searched for a lower electronic state, with the net spin free. The atoms were held in that search, so it can miss a state that is lower only once they have moved. At a charge of −1 it found a state 0.10 eV lower, with a net moment of 0.0 μB, which isn't counted, since a carrier is in a band or a wide orbital there, which gains too much by exchange with itself in so small a cell.", "With r²SCAN, VASP also relaxed the states that are stable or nearly so in a larger supercell, of 140 atoms whose images lie 12.2 Å apart, and corrected them likewise. That changed their energies by −0.05 eV at +3, +0.08 eV at +2 and +0.08 eV at +1. HSE06 wasn't run in that cell, and its energies at those charges are given the same changes. A still larger cell might move a level by up to as much again, either way. Any other charge takes the change of the nearest one that was repeated.", "As the Fermi level rises through the gap, the defect's charge goes from +3 to +2, then +1, then 0. (+3/+2) lies 1.47 eV above the valence-band top and 1.75 eV below the conduction-band bottom. (+2/+1) lies 1.93 eV above the valence-band top and 1.29 eV below the conduction-band bottom. (+1/0) isn't settled: at a charge of 0, a further electron may well be held like the one before it, but this method can't show by how much. It isn't known whether the defect can turn negative.", "Counting from the valence-band top, the study from r²SCAN's energies, in the same gap, has (+3/+2) at 1.51 eV; (+2/+1) at 1.93 eV; (+1/0) not settled.", "At a charge of +3, it has 4 N at 1.87 Å, where Ga had 4 N at 1.95 Å. At a charge of +2, with one unpaired electron and 69% of the atoms' spin on one W, it has 4 N at 1.91 to 1.94 Å, where Ga had 4 N at 1.95 Å. At a charge of +1, with two unpaired electrons and 72% of the atoms' spin on one W, it has 4 N at 1.97 to 2.03 Å, where Ga had 4 N at 1.95 Å.", "The defect's own relaxation in HSE06 gained 0.03 eV at +3, 0.03 eV at +2, 0.02 eV at +1, 0.03 eV at 0 and 0.10 eV at −1.", "At a charge of +3 the defect can capture an electron from the conduction-band bottom, which frees 1.75 eV. The atoms then move, by 1.2 amu^½ Å in mass-weighted distance, and give 0.58 eV to phonons, so the emission peaks at 1.17 eV. Of that relaxation, 0.15 eV is the correction for the cell's size, mostly for the ions' polarisation beyond it. The motion and its forces are only those within the cell. By the forces that set off that motion, the phonons' mean energy is 91 meV, and so the Huang–Rhys factor is 6.3. That makes the band 0.54 eV wide at half its height in the cold, and 0.56 eV at 300 K. The two states' parabolas cross 0.59 eV up, which is the classical barrier to capture without light. Any error in HSE06's gap passes into these energies. Stiff modes rule the phonons' mean energy, so the Huang–Rhys factor is a lower bound. This isn't the light of a transition within W's own d or f shells, which wasn't calculated. This hybrid's light, as it's calculated here, wasn't checked against measurement.", "Where W has a partly filled d or f shell, its levels are less sure, since its starting structures and spins come from semilocal functionals, and a hybrid too can misplace such a shell.", "These further numbers aren't settled. By HSE06's own states, at +3, +2, +1, 0 and −1, (+1/0) lies 0.60 eV inside the conduction band. The energy of so spread an electron depends on the cell. At its one k-point, the perfect crystal's lowest empty level lies 1.03 eV above the conduction-band bottom, and the electron gains up to 0.16 eV by exchange with itself.", "HSE06 often makes so wide a gap too narrow, by a few tenths of an eV or, in the widest, by over 2 eV, so levels may lie further from one edge or both than is given, and one just inside the true gap may be missed."], "on DD-RSH-CAM": ["Our DFT code then relaxed the perfect cell and six of the defect's structures in DD-RSH-CAM, on the same lattice. The perfect cell's atoms hardly moved. The valence-band top and the gap of 3.63 eV are DD-RSH-CAM's by our DFT code for the crystal's own cell, whose atoms were relaxed likewise, but on a k-mesh and with its symmetry kept. That hardly changed the gap. DD-RSH-CAM's share of exact exchange falls from 100% at short range to 18% at long range, which is the inverse of the crystal's electronic permittivity, and is half way between at 0.3 Å.", "At each structure's end our DFT code searched for a lower electronic state, with the net spin free. The atoms were held in that search, so it can miss a state that is lower only once they have moved. At a charge of −1 it found a state 0.09 eV lower, with a net moment of 2.0 μB, which isn't counted, since a carrier is in a band or a wide orbital there, which gains too much by exchange with itself in so small a cell.", "With r²SCAN, VASP also relaxed the states that are stable or nearly so in a larger supercell, of 140 atoms whose images lie 12.2 Å apart, and corrected them likewise. That changed their energies by −0.05 eV at +3, +0.08 eV at +2 and +0.08 eV at +1. DD-RSH-CAM wasn't run in that cell, and its energies at those charges are given the same changes. A still larger cell might move a level by up to as much again, either way. Any other charge takes the change of the nearest one that was repeated.", "As the Fermi level rises through the gap, the defect's charge goes from +3 to +2, then +1, then 0. (+3/+2) lies 1.80 eV above the valence-band top and 1.84 eV below the conduction-band bottom. (+2/+1) lies 2.21 eV above the valence-band top and 1.42 eV below the conduction-band bottom. (+1/0) isn't settled: at a charge of 0, a further electron may well be held like the one before it, but this method can't show by how much. It isn't known whether the defect can turn negative.", "Counting from the valence-band top, the study from r²SCAN's energies, in HSE06's gap of 3.2 eV, has (+3/+2) at 1.51 eV; (+2/+1) at 1.93 eV; (+1/0) not settled. That puts (+3/+2) 1.70 eV and (+2/+1) 1.28 eV below HSE06's conduction-band bottom.", "At a charge of +3, it has 4 N at 1.86 Å, where Ga had 4 N at 1.95 Å. At a charge of +2, with one unpaired electron and 71% of the atoms' spin on one W, it has 4 N at 1.91 to 1.94 Å, where Ga had 4 N at 1.95 Å. At a charge of +1, with two unpaired electrons and 73% of the atoms' spin on one W, it has 4 N at 1.97 to 2.03 Å, where Ga had 4 N at 1.95 Å.", "In DD-RSH-CAM some of the charge is in a band at a charge of 0, so that state is left out.", "The defect's own relaxation in DD-RSH-CAM gained 0.05 eV at +3, 0.04 eV at +2, 0.02 eV at +1 and 0.09 eV at −1.", "At a charge of +3 the defect can capture an electron from the conduction-band bottom, which frees 1.84 eV. The atoms then move, by 1.2 amu^½ Å in mass-weighted distance, and give 0.60 eV to phonons, so the emission peaks at 1.23 eV. Of that relaxation, 0.15 eV is the correction for the cell's size, mostly for the ions' polarisation beyond it. The motion and its forces are only those within the cell. By the forces that set off that motion, the phonons' mean energy is 93 meV, and so the Huang–Rhys factor is 6.5. That makes the band 0.56 eV wide at half its height in the cold, and 0.57 eV at 300 K. The two states' parabolas cross 0.63 eV up, which is the classical barrier to capture without light. Any error in DD-RSH-CAM's gap passes into these energies. Stiff modes rule the phonons' mean energy, so the Huang–Rhys factor is a lower bound. This isn't the light of a transition within W's own d or f shells, which wasn't calculated. This hybrid's light, as it's calculated here, wasn't checked against measurement.", "Where W has a partly filled d or f shell, its levels are less sure, since its starting structures and spins come from semilocal functionals, and a hybrid too can misplace such a shell.", "These further numbers aren't settled. A state at a charge of 0 isn't counted, since some of the charge is in a band. If it is counted, then by DD-RSH-CAM's own states, at +3, +2, +1, 0 and −1, (+1/0) lies 0.49 eV inside the conduction band. The energy of so spread an electron depends on the cell. At its one k-point, the perfect crystal's lowest empty level lies 1.14 eV above the conduction-band bottom, and the electron gains up to 0.35 eV by exchange with itself."]}, "run_times": ["HSE06 single point, with a search for lower states, in our DFT code (72 atoms): 183 s on 8 vCPUs (AMD EPYC).", "HSE06 relaxation, with a search for lower states, in our DFT code, 4 runs (72 atoms): 93 to 5,046 s each on 8 vCPUs (AMD EPYC, Intel Xeon).", "HSE06 band edges of the host in our DFT code (4 atoms): 6 s on 16 vCPUs (AMD EPYC).", "HSE06 relaxation of the host's own cell in our DFT code (4 atoms): 14 s on 8 vCPUs (Intel Xeon).", "HSE06 band edges of the host in our DFT code (4 atoms): 13 s on 8 vCPUs (AMD EPYC).", "HSE06 relaxation, with a search for lower states, in our DFT code, 3 runs (72 atoms): 17 to 26 s each on one H200.", "DD-RSH-CAM single point, with a search for lower states, in our DFT code (72 atoms): 326 s on 8 vCPUs (AMD EPYC).", "DD-RSH-CAM relaxation, with a search for lower states, in our DFT code, 4 runs (72 atoms): 157 to 9,866 s each on 8 vCPUs (AMD EPYC, Intel Xeon).", "DD-RSH-CAM band edges of the host in our DFT code (4 atoms): 7 s on 16 vCPUs (AMD EPYC).", "DD-RSH-CAM relaxation of the host's own cell in our DFT code (4 atoms): 15 s on 8 vCPUs (AMD EPYC).", "DD-RSH-CAM band edges of the host in our DFT code (4 atoms): 21 s on 8 vCPUs (Intel Xeon).", "DD-RSH-CAM relaxation, with a search for lower states, in our DFT code, 3 runs (72 atoms): 26 to 56 s each on one H200.", "HSE06 single point, with a search for lower states, in our DFT code (72 atoms): 26 s on one H200.", "DD-RSH-CAM single point, with a search for lower states, in our DFT code (72 atoms): 36 s on one H200.", "HSE06 single point of a reference in our DFT code, 2 runs (1 to 4 atoms): 24 to 38 s each on 8 vCPUs (AMD EPYC).", "r²SCAN single point, with a search for lower states, in our DFT code, 4 runs (72 atoms): 39 to 117 s each on 8 vCPUs (AMD EPYC, Intel Xeon).", "r²SCAN single point of a reference in our DFT code, 2 runs (1 to 4 atoms): 4 to 6 s each on 8 vCPUs (AMD EPYC).", "G₀W₀ of the host in our DFT code (4 atoms): 4 s on 32 vCPUs (AMD EPYC).", "G₀W₀ of a doped supercell in our DFT code (72 atoms): 75 s on 16 vCPUs (Intel Xeon)."]}